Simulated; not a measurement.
{"formula": "Rb3KVCl6", "space_group": "R-3c", "property": "band gap", "method": {"name": "HSE06, without phonons or spin–orbit coupling", "program": "dft", "known_error": "In our tests on 44 magnetic insulators of 3d metals, HSE06 missed the measured gap, mostly an edge of absorption, by 0.7 eV on average, and was usually too wide."}, "notes": ["Excitations within a partly filled d shell can absorb light far below this gap.", "Coordinates of k are in the reciprocal axes of the conventional cell.", "The remaining notes are on the crystal's structure and ground state.", "r²SCAN+U+rVV10 can choose the wrong magnetic order, or give one to a crystal that really has none."], "caution": "The crystal's structure or ground state is in some doubt; see the notes after the results.", "values": {"band_gap_eV": 4.24, "gap_type": "indirect, but nearly direct", "valence_top_at": "zone-boundary point k = (0.5, 0.5, 0)", "conduction_bottom_at": "Γ", "least_direct_gap_eV": 4.26, "least_direct_gap_at": "Γ", "sizes_of_the_largest_moments_within_atomic_spheres_μB": {"V": 2.53}}, "structure": {"cell": {"a": 12.23, "c": 14.894}, "sites": [["Rb", "18e", 0.3709, 0, 0.25], ["K", "6a", 0, 0, 0.25], ["V", "6b", 0, 0, 0], ["Cl", "36f", 0.0241, 0.1789, 0.4006]], "relaxed_in": "r²SCAN+U+rVV10 (U = 1 eV on V)", "starting_structure": "a guess, made by putting other elements into another crystal's structure, and relaxing or resizing it with learned potentials"}, "ground_state": {"method": "r²SCAN+U+rVV10", "program": "dft", "energy_above_hull_meV_per_atom": 0, "band_gap_eV": 3.46, "magnetic_order": "antiferromagnetic", "kind_of_order_is_decided_in_this_method": false}, "notes_on_the_results": {"notes": ["The remaining notes are on the crystal's structure and ground state.", "The magnetic order is undecided, since the lowest states are too close to rank with confidence. The spins lie 7.4 Å or more apart and hardly couple, so they would be paramagnetic at all but the lowest temperatures.", "The gap depends on the order: in r²SCAN+U+rVV10 and on the same k-points, another state, with a net moment of 3.0 μB per formula unit, has a gap that is 0.07 eV narrower."]}, "run_times": {"this_property": ["HSE06 single point with band energies (22 atoms, 3×3×3 k-mesh, bands at 3 k-points, spin-polarised): 1.8 min on 16 vCPUs (Intel Xeon)."]}}